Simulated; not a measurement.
{"property": "core-level binding energies and their shifts (XPS)", "surface": "bare RuAl(110)", "species": "H (hydrogen atom), adsorbed whole. It is bonded to 2 Ru of the surface.", "structure_from": "r²SCAN+rVV10 in our DFT code relaxed it, after a search with a learned potential. It's the lowest structure found in which the adsorbate stays whole, and its reactions, which may lead lower, weren't searched for. In that functional it lies at -3.13 eV from the clean slab and the free adsorbate.", "series": ["Core levels after adsorption of single atoms on bare RuAl(110), changing the element", "Core levels after adsorption of H on bare silicides and aluminides, changing the compound"], "slab": "The slab was cut from the bulk crystal, with 4 atomic layers. The lowest 2 are held at the bulk's places. Here its cell has 32 Ru, 32 Al and H in all, on 1.00 nm², which makes 1.00 of the added species per nm².", "definition": "A binding energy is the energy that takes one electron out of that atom's core shell, with the other electrons relaxed and the nuclei held, as in the main line of an X-ray photoelectron spectrum (XPS). It counts from the Fermi level. For a shift from a gas, the clean face's work function is added. A shift is this line less the other, so that a positive one is a higher binding energy. Its initial-state part is the change in the depth of the shell's Kohn–Sham level without a hole, and its final-state part is the rest, which is negative where the hole is better screened. Satellites, multiplets and vibrations are left out.", "method": "Plane-wave PAW DFT in VASP 6.6.1, in r²SCAN, RPBE and PBEsol, all on that one structure, with a cutoff of 450 eV, real-space projectors, Gaussian smearing of 0.15 eV, a Γ-centred 3×3 mesh, and the Coulomb kernel cut off across the vacuum. The PAW files are Ru, Al_GW and H. Each energy is the difference of two self-consistent total energies, with and without the hole (ΔSCF). The hole is spherical and has no spin, and the rest of the core is frozen. The runs have no spin. The electron goes to the Fermi level. Our own classical correction, for a charge and its mirror image with the calculated dipole, takes out the repulsion of the hole's periodic images. Charges are Bader's, from critic2, and count the hole's own. They're only a rough guide to a shift, since a hole makes its atom's basin swell, and the border between two atoms of one element moves easily. So a species' gain of Bader electrons overstates what the hole draws from the slab, most of all where its atom is bonded to the surface. A bond here is a distance within about 0.4 Å of the sum of two covalent radii.", "scale": "The calculation gives only differences, so each functional is made to match one measured line of each element, which no shift depends on: Ru 3d5/2 at 280 eV from the Fermi level in ruthenium (as given by the X-Ray Data Booklet); Al 2p3/2 at 72.7 eV from the Fermi level in aluminium (as given by Preobrajenski et al., 2021).", "known_errors": "Our lab check was on faces of metals, clean and with atoms or small molecules. r²SCAN missed 19 measured shifts of the substrate's own top atoms by 0.07 eV on average, or 20% of their mean size (RPBE by 0.06 eV and PBEsol by 0.06 eV), and by 0.1 at most, and had the right sign in 15 of the 15 of 0.2 eV or more. It missed 34 binding energies by 0.20 eV on average, or 0.05% (RPBE by 0.26 eV and PBEsol by 0.27 eV), and by 0.7 at most. In a change of those from one species or surface to another it missed by 0.29 eV, or 23% of the changes' mean size. That met our own marks. It had no case like this one, with such a species on this sort of substrate, so these values' errors may be larger. The scale of Ru and Al is set in a metallic crystal, and carries over to other materials less well. On such scales r²SCAN's binding energies of gases were off from measurements by -0.1 to +0.1 eV for Sn, -1.2 to -0.3 eV for Ti, -1.1 to -0.3 eV for Cr, +0.3 to +0.4 eV for Fe and +0.2 to +0.9 eV for Co (at most 0.3%), and no other element was tested. A distance between such a line and another element's has that error too, and shifts between like compounds should be surer. On the molecules by which we chose the PAW files, r²SCAN's shifts differed on average from those of all-electron PySCF, whose whole core relaxes, by 0.34 eV for Ru (5%; 3 molecules; 0.07 eV in the final-state part alone) and 0.15 eV for Al (6%; 6 molecules; 0.09 eV in the final-state part alone). In tests on Al, Cu or Ru, a line moved by 0.02 eV on average and 0.07 at most with the holes twice as far apart, at the same coverage (6 holes, in PBEsol); by 0.01 eV on average and 0.02 at most with a finer k-mesh (6 holes, in PBEsol); by 0.04 eV on average and 0.14 at most with a cutoff of 600 eV and exact projectors (6 holes, in r²SCAN). At the top of a tall species the holes' distance moved one by 0.11 eV. No thicker slab of a metal was tested. No shift of a surface species from a free molecule was checked against measurements, and such a one also has the error of the face's vacuum level. The lines are for this coverage, and include the field of the species in the other cells. In three PBEsol tests outside metals, a quarter of the coverage moved a line by 0.14 to 0.37 eV, or 14 to 27% of the species' change to the vacuum level. A line also depends on its structure: bonds 0.02 Å shorter moved one molecule's Hf 4f by 0.22 eV.", "substrate": {"about": "Its own lines are of a hole in a supercell of 128 atoms of the bulk crystal, at the slab's calculated lattice. The scales' crystals have lattices of their own, so even a pure metal's line can differ a little from the one that sets its scale.", "binding_energy_eV": {"Ru 3d5/2": {"r²SCAN": 278.67, "RPBE": 278.71, "PBEsol": 278.68}, "Al 2p3/2": {"r²SCAN": 71.62, "RPBE": 71.71, "PBEsol": 71.67}}, "clean_face's_work_function_eV": {"r²SCAN": 4.75, "RPBE": 4.58, "PBEsol": 4.8}, "work_function_with_the_species_in_r²SCAN_eV": 4.74}, "lines": [{"line": "Ru 3d5/2", "atom": "Ru1", "which_is": "surface Ru bonded to H, 6 Al and 4 Ru", "atoms_like_it_with_itself": 2, "bond_lengths_ang": {"H": [1.8], "Al": [2.58, 2.58, 2.59, 2.61, 2.61, 2.61], "Ru": [2.94, 3.01, 3.01, 3.01]}, "height_over_the_clean_face's_outermost_heavy_atom_ang": 0.1, "binding_energy_eV": {"r²SCAN": 278.63, "RPBE": 278.66, "PBEsol": 278.64}, "shifts": [{"from": "the substrate's own line", "eV": {"r²SCAN": -0.04, "RPBE": -0.05, "PBEsol": -0.05}, "initial-state_part_in_r²SCAN_eV": 0.07, "final-state_part_in_r²SCAN_eV": -0.11}], "in_r²SCAN": {"bader_charge_without_and_with_the_hole_e": [-1.59, -1.46], "correction_for_the_hole's_images_already_included_eV": 0.0}}], "agreement_of_the_functionals": {"shifts_whose_sign_they_agree_on": 0, "shifts_whose_sign_they_disagree_on": 0, "other_shifts_within_0.1_eV_of_zero_in_one_or_more": 1, "their_mean_span": "0.01 eV, where the shifts are nearly zero"}, "clean_face's_top_atoms'_binding_energies_in_r²SCAN_eV": ["Ru bonded to 6 Al and 4 Ru, 0.0 Å deep: 278.53", "Ru bonded to 8 Al and 6 Ru, 2.1 Å deep: 278.81"], "structure": {"about": "In Å, with z along the outward normal. The atoms with lines are numbered, and the rest of the species and the slab's nearest atoms follow.", "cell_ang": [[11.907, 0.0, 0.0], [-5.954, 8.42, 0.0], [0.0, 0.0, 18.0]], "atoms": ["Ru1 0.00 0.00 0.00", "H -1.51 0.35 0.92", "Al 1.47 -2.12 -0.07", "Al 1.48 2.11 -0.06", "Al -1.51 -2.11 -0.07", "Al -1.51 0.00 -2.13", "Al 1.47 0.00 -2.15", "Al -1.51 2.13 -0.08", "Ru 2.94 -0.01 -0.06", "Ru -0.02 -2.11 -2.15", "Ru -0.02 2.10 -2.15", "Ru -3.01 0.00 0.00"]}, "run_times": ["the ground state of a slab in VASP, in PBEsol and then RPBE and then r²SCAN (65 atoms): 817 s on 16 vCPUs (AMD EPYC).", "a core hole of a slab in VASP, in PBEsol and then RPBE and then r²SCAN (65 atoms): 890 s on 16 vCPUs (AMD EPYC)."]}